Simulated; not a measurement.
{"formula": "Sm2O2Se", "space_group": "P-3m1", "property": "infrared spectrum", "method": {"name": "r²SCAN, from the harmonic vibrations at Γ and the Born charges", "program": "our DFT code", "known_error": "In our tests of r²SCAN on 200 measured infrared and Raman lines of 41 crystals, half of the frequencies were within 1.6% and nine in ten within 7%, soft ones worst, but no intensity was compared with a measurement; none of those tests used our PAW files with 4f in the core."}, "notes": ["By symmetry, the optical modes are 2A1g + 2Eg, seen in Raman spectra alone; and 2A2u + 2Eu, seen in infrared spectra alone.", "Only a few kinds of bond are examined in naming a mode's motion, so it may also stretch others.", "The lines are at their harmonic, transverse frequencies. Stability away from Γ wasn't calculated. Intensities are areas, averaged over directions and for a mole of the formula as it's written. A relative one has the largest as 100, and is null where symmetry forbids the line. Brackets give the direction of the field that is absorbed. Only the main shares of the kinetic energy are given.", "The remaining notes are on the crystal's structure and ground state.", "Sm is calculated as trivalent, with its 4f electrons held in the core, so their moment and levels are left out. Its PAW file is pslibrary's, regenerated with an added f projector that was set by agreement with VASP.", "Sm's empty 4f level may really lie below the conduction band, and narrow the gap.", "The gap in r²SCAN is usually too narrow, unless a real 4f level lies inside it."], "caution": "The crystal's structure or ground state is in some doubt; see the notes after the results.", "structure": {"cell": {"a": 3.935, "c": 6.943}, "sites": [["Sm", "2d", "1/3", "2/3", 0.2895], ["O", "2d", "1/3", "2/3", 0.6254], ["Se", "1a", 0, 0, 0]], "relaxed_in": "r²SCAN", "starting_structure": "a measured one from the Crystallography Open Database"}, "values": {"infrared_active_lines": 4, "strongest_line_cm-1": 342, "its_intensity_km_per_mol": 2058, "total_intensity_km_per_mol": 3639, "highest_polar_longitudinal_frequency_cm-1": 545, "lines": [{"frequency_cm-1": 106, "symmetry": "Eg", "relative_intensity": null, "raman_active": true, "kinetic_energy": "Sm 98%"}, {"frequency_cm-1": 135, "symmetry": "Eu (⊥ c)", "relative_intensity": 11, "raman_active": false, "kinetic_energy": "Se 80%, Sm 19%"}, {"frequency_cm-1": 173, "symmetry": "A2u (∥ c)", "relative_intensity": 14, "raman_active": false, "kinetic_energy": "Se 77%, Sm 23%"}, {"frequency_cm-1": 199, "symmetry": "A1g", "relative_intensity": null, "raman_active": true, "kinetic_energy": "Sm 99%"}, {"frequency_cm-1": 342, "symmetry": "Eu (⊥ c)", "relative_intensity": 100, "raman_active": false, "kinetic_energy": "O 92%", "motion": "stretches Sm–O"}, {"frequency_cm-1": 406, "symmetry": "Eg", "relative_intensity": null, "raman_active": true, "kinetic_energy": "O 98%", "motion": "stretches Sm–O"}, {"frequency_cm-1": 415, "symmetry": "A2u (∥ c)", "relative_intensity": 52, "raman_active": false, "kinetic_energy": "O 92%", "motion": "stretches Sm–O"}, {"frequency_cm-1": 442, "symmetry": "A1g", "relative_intensity": null, "raman_active": true, "kinetic_energy": "O 99%", "motion": "stretches Sm–O"}]}, "ground_state": {"method": "r²SCAN", "program": "our DFT code", "energy_above_hull_meV_per_atom": 0, "magnetic_order_without_4f_moments": "none"}, "notes_on_the_results": {"notes": ["The Born charges, as means over directions and each element's atoms, are 3.90 for Sm, −2.80 for O and −2.21 for Se.", "The remaining notes are on the crystal's structure and ground state.", "Learned potentials relaxed some other structures of this formula and put them higher, and DFT didn't calculate them, so one may still be lower."]}, "run_times": {"this_property": ["Our DFT code, r²SCAN DFPT Γ-point phonons, permittivity and Born charges with their ground state (5 atoms, 144 k-points, 144-point k-mesh for the field's response in a reduced basis, 400-point k-mesh for the sum of the electric susceptibility): 2.7 min on 4 vCPUs (AMD EPYC)."]}}